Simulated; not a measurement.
{"formula": "K2Pt(CN)4Br2", "space_group": "P2_1/c", "property": "effective masses", "method": {"name": "r²SCAN without spin–orbit coupling or phonons, as the bare bands' conductivity masses, averaged over each edge's carriers at 300 K", "program": "The DFT code and BoltzTraP2 26.3.1", "known_error": "In our tests against HSE06 with spin–orbit coupling, r²SCAN's mean masses were 8% off for the electrons of 12 semiconductors and 13% off for the holes of nine, which were mostly too light."}, "notes": ["A carrier's mass is the harmonic mean over directions.", "The distance to the next band is the least at one k-point, among the states within 0.1 eV of the edge.", "Spin–orbit coupling on its heavy atoms can change the masses markedly.", "Values are capped at 50 mₑ. A heavier mass is only rough, and the interpolation's noise can make it far too light.", "Coordinates of k are in the reciprocal axes of the conventional cell.", "The remaining notes are on the crystal's structure and ground state.", "In our tests on compounds of Rh, Ir, Pd, Pt or Au with oxygen or a halogen, the gap in r²SCAN was typically 30 to 50% narrower than HSE06's, which may itself be too wide."], "values": {"electron_mass_mₑ": 1.9, "electron_masses_by_direction_mₑ": {"along b": 0.86, "at 3° from c": 3.4, "at 3° from the normal to the bc plane": 8.2}, "electron_density_of_states_mass_mₑ": 2.4, "effective_density_of_conduction_states_at_300_K_per_cm3": 9.1e+19, "conduction_bottom_at": "Γ", "distance_to_the_next_conduction_band_eV": 0.1, "hole_mass_mₑ": 2.9, "hole_masses_by_direction_mₑ": {"along c": 1.4, "along b": 3.2, "normal to the bc plane": "over 50"}, "hole_density_of_states_mass_mₑ": 5.2, "effective_density_of_valence_states_at_300_K_per_cm3": 3e+20, "valence_top_at": "zone-boundary point k = (0.5, 0, 0)", "distance_to_the_next_valence_band_eV": 0.08}, "structure": {"cell": {"a": 7.207, "b": 8.979, "c": 8.679, "beta": 106.76}, "sites": [["K", "4e", 0.4986, 0.2239, 0.6225], ["Pt", "2a", 0, 0, 0], ["C", "4e", 0.1959, 0.0468, 0.2099], ["C", "4e", 0.204, 0.0382, 0.8892], ["N", "4e", 0.3167, 0.073, 0.3275], ["N", "4e", 0.3284, 0.0606, 0.8324], ["Br", "4e", 0.1036, 0.7322, 0.0334]], "relaxed_in": "r²SCAN", "starting_structure": "a measured one from the Crystallography Open Database"}, "ground_state": {"method": "r²SCAN", "program": "dft", "energy_above_hull_meV_per_atom": 335, "magnetic_order": "none"}, "notes_on_the_results": {"notes": ["The valence band comes within 0.02 eV of its top at Γ too.", "Holes, whose edge lies at the zone-boundary point k = (0.5, 0, 0): 1.40 mₑ along c, 3.20 along b and over 1500 normal to the bc plane, with a harmonic mean of 2.92. Their band comes within 0.02 eV of that edge at Γ, where the gap counts as direct. Their density-of-states mass, with all bands and valleys, is 5.20 mₑ. At the edge's own wavevector, the next band lies 0.34 eV lower. Among the states within 0.1 eV of the edge, that vertical distance falls to about 0.08 eV."]}, "run_times": {"this_property": ["r²SCAN single point with band energies, 5 runs (26 atoms, 20 k-points): from 9 s (bands at 40 k-points) to 1.7 min (bands at 320 k-points) on 16 vCPUs, summing to 4.2 min.", "r²SCAN single point with band energies (26 atoms, 20 k-points, bands at 1 k-point): 19 s on 4 vCPUs (Intel Xeon).", "BoltzTraP2, band interpolation and Boltzmann transport (26 atoms, 7 bands, 533 irreducible k-points): 4 s on 4 vCPUs (Intel Xeon).", "Together these used 68 vCPU-minutes."]}}